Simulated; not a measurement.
{"material": "Al0.67Sc0.33N with Mg on 2.08% of the cation sites and Hf on 2.08% of the cation sites, stress-free", "series": ["Al0.67Sc0.33N with 1 Mg on cation sites and 1 X on cation sites, in a cell of 48 formula units, stress-free: the element X changes", "Al0.67Sc0.33N with 1 X on cation sites and 1 Hf on cation sites, in a cell of 48 formula units, stress-free: the element X changes", "Al0.67Sc0.33N with n Mg on cation sites and n Hf on cation sites, in a cell of 48 formula units, stress-free: the number n changes"], "method": "Plane-wave PAW DFT in our DFT code, with static nuclei, in a neutral periodic cell of 48 formula units, Al30Sc16HfMgN48. Structures were searched with the learned potential PET-MAD, which also proposed the steps, and relaxed on r²SCAN+rVV10's forces at the k-point (¼, ¼, ¼). Values in r²SCAN, PBEsol and LDA are each relaxed again in that functional, on its own lattice, and HSE06's are single points on the r²SCAN+rVV10 structures. Energies, gaps and charges are taken on four k-points that include Γ, after a search for lower electronic states, which also tries spin in the main method, and in the others if the gap is narrow. A gap is between the last filled and the first empty level there, a defect's included. The smooth cutoff is centred at 570 eV, or 510 eV in HSE06. The cell's size and c/a are free, and it keeps its hexagonal shape. The cations are in one fixed quasi-random arrangement. Coordinations are Hoppe's effective ones, with their weighted bond lengths. The dopants' and vacancies' sites aren't searched again in the reversed state, so it can differ in energy. Uniform reversal is a climbing elastic band on which the columns of atoms along c are held in step. The atoms are otherwise free. A barrier is its top over the starting state. That top wasn't tested for a second unstable direction, so a lower way may lie beside it. The polarisation is half the charge that a reversal moves along c, by Berry phases. Those phases, and the images' and the reversed state's energies, are at (¼, ¼, ¼). The steepest slope is the field along c at which the band's own path would run downhill throughout. Nothing is relaxed in a field, so it only estimates the intrinsic coercive field. Real films switch by nuclei and moving walls, at lower fields. The free path holds no atoms, and its barrier depends on the cell's size. It was searched with PET-MAD, on which its way between the saddles rests. The other methods have only the saddle that is highest in the main one.", "known_errors": ["The checks against measurements give mean differences, for r²SCAN+rVV10 unless another method is named. Our marks were set beforehand. A value's is in brackets, and changes between compositions or stresses have to be within 50% of their size, with 80% going the right way.", "The polarisation, against the remanent one of AlScN, AlBN, AlYN, AlGdN, GaScN and ZnMgO films: 7% off on 15 values (mark 10%); the changes are 37% off; 6 of 6 go the right way. This met our marks.", "The steepest slope of a uniform reversal's energy against its polarisation, in stress-free cells, against alloy films' coercive fields: 4.0 times as large on 9 values (mark 50%). This missed our marks. In clamped AlScN it's 6 times. Films switch by nuclei and moving walls.", "That slope's relative changes, against those of coercive fields: the changes are 39% off; 12 of 14 go the right way. This met our marks.", "Barriers have no measured values. Other dopants weren't checked, nor the effects of vacancies.", "VASP's r²SCAN+rVV10 differs by 1% on 6 barriers (of 228 meV per formula unit on average).", "In undoped crystals, on 24 barriers (of 409 meV per formula unit on average), the differences from the RPA are 3% for r²SCAN+rVV10, 4% for r²SCAN, 8% for PBEsol, 4% for LDA and 2% for HSE06.", "The free path is searched twice, the second time harder, and the lower sound one is kept. ", "Our DFT code warns that the Berry phases' mesh is coarse, but 2×2×4 k-points changed 7 polarisations by 0.2% at most.", "Another quasi-random arrangement of the dopants changed 12 uniform barriers by 4% on average, and 19 meV per formula unit at most."], "starting_state": {"r²SCAN+rVV10": {"a_A": 3.28, "c_A": 4.993, "c_over_a": 1.522, "mean_u": 0.3968, "least_and_most_buckling_of_a_column_A": [0.33, 0.62], "volume_per_cation_site_A3": 23.26, "by_element": {"Al": {"coordination": 4.0, "bond_A": 1.907, "bader_charge_e": 2.49}, "Sc": {"coordination": 4.0, "bond_A": 2.076, "bader_charge_e": 1.88}, "Mg": {"coordination": 4.0, "bond_A": 2.06, "bader_charge_e": 1.69}, "Hf": {"coordination": 4.2, "bond_A": 2.071, "bader_charge_e": 2.35}, "N": {"coordination": 3.8, "bond_A": 1.952, "bader_charge_e": -2.27}}}, "gap_eV": {"r²SCAN+rVV10": 3.74, "HSE06": 4.61}}, "uniform_reversal": {"by the layered hexagonal structure": {"motion": "Each buckled layer flattens, and buckles the other way.", "barrier_meV_per_formula_unit": {"r²SCAN+rVV10": 68.7, "r²SCAN": 78.0, "PBEsol": 41.6, "LDA": 34.5, "HSE06": 67.4}, "polarisation_uC_per_cm2": {"r²SCAN+rVV10": 107.0, "r²SCAN": 108.1, "PBEsol": 104.5, "LDA": 104.0}, "steepest_slope_as_a_field_there_and_back_MV_per_cm": {"r²SCAN+rVV10": [11.0, 10.3], "r²SCAN": [12.2, 11.3], "PBEsol": [7.6, 6.8], "LDA": [6.8, 6.0]}, "reversed_state's_energy_meV_per_formula_unit": {"r²SCAN+rVV10": 4.6, "r²SCAN": 4.7, "PBEsol": 4.5, "LDA": 4.4}, "r²SCAN+rVV10": {"anions'_mean_travel_against_the_cations_A": 1.025, "effective_charge_of_an_anion_over_that_travel_e": -3.03, "images": {"charge_switched_uC_per_cm2": [0.0, 7.3, 16.5, 29.0, 46.4, 69.9, 107.6, 144.0, 167.0, 184.0, 196.5, 206.3, 213.9], "energy_meV_per_formula_unit": [0.0, 5.2, 18.9, 38.4, 58.2, 67.1, 61.5, 68.1, 59.6, 41.1, 22.9, 9.6, 4.6], "largest_force_left_eV_per_A": 0.05}}, "top": {"r²SCAN+rVV10": {"a_A": 3.414, "c_A": 4.413, "c_over_a": 1.293, "mean_u": 0.5323, "least_and_most_buckling_of_a_column_A": [-0.17, -0.09], "volume_per_cation_site_A3": 22.27, "by_element": {"Al": {"coordination": 4.1, "bond_A": 1.947, "bader_charge_e": 2.51}, "Sc": {"coordination": 4.7, "bond_A": 2.108, "bader_charge_e": 1.88}, "Mg": {"coordination": 4.5, "bond_A": 2.102, "bader_charge_e": 1.7}, "Hf": {"coordination": 4.7, "bond_A": 2.089, "bader_charge_e": 2.36}, "N": {"coordination": 4.2, "bond_A": 1.996, "bader_charge_e": -2.28}}}, "gap_eV": {"r²SCAN+rVV10": 2.1, "HSE06": 2.91}}}}, "lowest_free_path_found": {"search": "PET-MAD relaxed 10 paths, towards 1 reversed state. The one that was kept, by its r²SCAN+rVV10 top, began as the route by the layered hexagonal structure, taken as a moving front. It has 3 high summits in PET-MAD, of which r²SCAN+rVV10 refined 2.", "barrier_meV_per_formula_unit": {"r²SCAN+rVV10": 61.9, "r²SCAN": 72.4, "HSE06": 60.6}, "r²SCAN+rVV10": {"barrier_eV_per_cell": 2.97, "barrier_over_the_lowest_uniform_one": 0.9, "columns_at_the_top": {"under a fifth of the way": 0, "on their way": 24, "over four fifths of the way": 0}}, "top": {"r²SCAN+rVV10": {"a_A": 3.441, "c_A": 4.306, "c_over_a": 1.251, "mean_u": 0.5011, "least_and_most_buckling_of_a_column_A": [-0.05, 0.06], "volume_per_cation_site_A3": 22.08, "by_element": {"Al": {"coordination": 4.5, "bond_A": 1.976, "bader_charge_e": 2.51}, "Sc": {"coordination": 4.9, "bond_A": 2.113, "bader_charge_e": 1.88}, "Mg": {"coordination": 4.6, "bond_A": 2.116, "bader_charge_e": 1.7}, "Hf": {"coordination": 4.9, "bond_A": 2.091, "bader_charge_e": 2.37}, "N": {"coordination": 4.5, "bond_A": 2.019, "bader_charge_e": -2.28}}}, "gap_eV": {"r²SCAN+rVV10": 1.97, "HSE06": 2.79}}}, "changes": {"from": "AlN with Sc on 33.3% of the cation sites, stress-free", "the barrier to uniform reversal by the layered hexagonal structure, in meV per formula unit": {"r²SCAN+rVV10": -13.1, "r²SCAN": -13.2, "PBEsol": -11.1, "LDA": -11.5, "HSE06": -12.9, "methods_agree_on_the_sign": "yes"}, "the barrier on the lowest free path found, in meV per formula unit": {"r²SCAN+rVV10": 1.9, "r²SCAN": 14.3, "HSE06": 3.7, "methods_agree_on_the_sign": "too close to tell among these, but there is no value in PBEsol and LDA"}, "the polarisation that reverses by the layered hexagonal structure, in μC/cm²": {"r²SCAN+rVV10": -3.5, "r²SCAN": -3.2, "PBEsol": -3.9, "LDA": -4.6, "methods_agree_on_the_sign": "yes"}}, "r²SCAN+rVV10_structure_at_the_top_by_the_layered_hexagonal_structure": {"cell_A": [[10.241, 0.0, 0.0], [0.0, 11.826, 0.0], [0.0, 0.0, 8.826]], "fractional_positions": {"Al": "0.9987 0.0096 0.9623; 0.1604 0.2496 0.9608; 0.9999 0.1607 0.2168; 0.9947 0.0056 0.4671; 0.1583 0.2464 0.4697; 0.9953 0.1643 0.7132; 0.1584 0.4144 0.7091; 0.1611 0.9261 0.2175; 0.9943 0.5004 0.4536; 0.9948 0.6704 0.7109; 0.1596 0.9224 0.7114; 0.3291 0.1665 0.2137; 0.5003 0.4131 0.2137; 0.5044 0.2487 0.4599; 0.3343 0.4961 0.9612; 0.5054 0.7448 0.9572; 0.5035 0.9175 0.2182; 0.5070 0.7530 0.4728; 0.5076 0.9158 0.7122; 0.8340 0.2426 0.9682; 0.6698 0.1607 0.2260; 0.6709 0.9965 0.4617; 0.8333 0.2413 0.4619; 0.6697 0.1584 0.7057; 0.6628 0.5035 0.9729; 0.8383 0.9234 0.2209; 0.6660 0.4991 0.4581; 0.8332 0.7543 0.4616; 0.6736 0.6730 0.7075; 0.8362 0.9201 0.7085", "Sc": "0.1689 0.4066 0.2231; 0.0032 0.5000 0.9774; 0.1635 0.7581 0.9691; 0.1591 0.7560 0.4648; 0.3331 0.9966 0.9692; 0.5062 0.2492 0.9790; 0.3369 0.0019 0.4669; 0.3312 0.1708 0.7201; 0.5064 0.4145 0.7222; 0.3392 0.6689 0.2177; 0.3355 0.4938 0.4727; 0.3347 0.6699 0.7190; 0.6709 0.9985 0.9711; 0.8269 0.4061 0.2174; 0.8320 0.7566 0.9692; 0.6660 0.6705 0.2256", "Mg": "0.9974 0.6728 0.2185", "Hf": "0.8335 0.4138 0.7172", "N": "0.9987 0.0036 0.2371; 0.1625 0.2324 0.2391; 0.9955 0.1664 0.4859; 0.1494 0.4101 0.4835; 0.9977 0.0040 0.7297; 0.1482 0.2541 0.7295; 0.9988 0.1708 0.9815; 0.1774 0.4092 0.9797; 0.9963 0.4983 0.2314; 0.1701 0.7664 0.2298; 0.9855 0.6596 0.4884; 0.1539 0.9303 0.4833; 0.0032 0.5041 0.7295; 0.1545 0.7601 0.7271; 0.9984 0.6681 0.9745; 0.1526 0.9310 0.9844; 0.3370 0.0027 0.2293; 0.5006 0.2468 0.2341; 0.3335 0.1813 0.4801; 0.5158 0.4084 0.4823; 0.3353 0.9900 0.7282; 0.5165 0.2406 0.7329; 0.3215 0.1733 0.9841; 0.5014 0.4254 0.9833; 0.3438 0.4909 0.2341; 0.5020 0.7632 0.2432; 0.3434 0.6713 0.4824; 0.5145 0.9137 0.4845; 0.3219 0.4900 0.7305; 0.5157 0.7555 0.7261; 0.3445 0.6600 0.9747; 0.5026 0.9011 0.9846; 0.6672 0.9989 0.2376; 0.8358 0.2324 0.2383; 0.6671 0.1625 0.4747; 0.8298 0.4112 0.4796; 0.6704 0.9990 0.7256; 0.8300 0.2363 0.7303; 0.6793 0.1682 0.9951; 0.8203 0.4066 0.9772; 0.6554 0.4933 0.2336; 0.8319 0.7667 0.2391; 0.6697 0.6639 0.4832; 0.8355 0.9206 0.4821; 0.6733 0.5142 0.7350; 0.8329 0.7570 0.7228; 0.6596 0.6616 0.9808; 0.8478 0.9281 0.9858"}}, "notes_on_the_results": {"doubts": ["In PBEsol and LDA no saddle was found near the free path's top, so it has no value there."]}, "run_times": ["one route's r²SCAN+rVV10 relaxations and elastic bands in our DFT code, with starts and steps from PET-MAD (96 atoms): 587 s on 8 vCPUs (AMD EPYC).", "a search for paths with PET-MAD, and its r²SCAN+rVV10 saddles in our DFT code, 2 runs (96 atoms): 4,708 to 4,718 s each on 16 vCPUs (AMD EPYC, Intel Xeon).", "r²SCAN+rVV10 single points in our DFT code, with a search for lower electronic states and Bader charges (96 atoms): 699 s on 8 vCPUs (AMD EPYC).", "the phases, bands and saddle relaxed again in r²SCAN, in our DFT code, with steps from PET-MAD (96 atoms): 888 s on 8 vCPUs (AMD EPYC).", "r²SCAN single points in our DFT code, with a search for lower electronic states (96 atoms): 356 s on 8 vCPUs (AMD EPYC).", "the phases, bands and saddle relaxed again in PBEsol, in our DFT code, with steps from PET-MAD (96 atoms): 585 s on 8 vCPUs (AMD EPYC).", "PBEsol single points in our DFT code, with a search for lower electronic states (96 atoms): 60 s on 8 vCPUs (AMD EPYC).", "the phases, bands and saddle relaxed again in LDA, in our DFT code, with steps from PET-MAD (96 atoms): 468 s on 8 vCPUs (AMD EPYC).", "LDA single points in our DFT code, with a search for lower electronic states (96 atoms): 74 s on 8 vCPUs (Intel Xeon).", "HSE06 single points in our DFT code, with a search for lower electronic states (96 atoms): 41 s on one H100.", "r²SCAN+rVV10 single points in our DFT code, with a search for lower electronic states and Berry phases (96 atoms): 421 s on 8 vCPUs (AMD EPYC).", "r²SCAN single points in our DFT code, with a search for lower electronic states and Berry phases (96 atoms): 502 s on 8 vCPUs (AMD EPYC).", "PBEsol single points in our DFT code, with a search for lower electronic states and Berry phases (96 atoms): 113 s on 8 vCPUs (AMD EPYC).", "LDA single points in our DFT code, with a search for lower electronic states and Berry phases (96 atoms): 142 s on 8 vCPUs (Intel Xeon)."]}